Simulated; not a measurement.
{"formula": "CaTiPt2", "space_group": "P4/mmm", "property": "electric field gradients and quadrupole couplings", "method": {"name": "r²SCAN", "program": "dft", "known_error": "These runs use's own PAW data, which differ from the ground state's."}, "notes": ["The gradients are for atoms at rest. Vzz is the tensor's principal value of largest size. A coupling is the size of eQVzz/h, for the isotope's tabulated quadrupole moment Q (Stone, IAEA, INDC(NDS)-0833, 2021).", "Spin–orbit coupling is left out, which can move the gradients at and beside Pt. In our tests it moved some heavy elements' by next to nothing, and Bi's in Bi₂Se₃ by over half.", "We haven't compared a gradient at Pt with measurement, so the known error doesn't cover it."], "caution": "Some of these results are doubtful; see the notes after them.", "structure": {"cell": {"a": 3.198, "c": 7.203}, "sites": [["Ca", "1a", 0, 0, 0], ["Ti", "1b", 0, 0, 0.5], ["Pt", "2h", 0.5, 0.5, 0.3016]], "relaxed_in": "r²SCAN", "starting_structure": "a calculated one from the Alexandria database"}, "values": {"sites": {"Ca": {"Vzz_1e21_V_per_m2": -3.64, "asymmetry": 0.0, "isotope": "43Ca", "quadrupole_coupling_size_MHz": 3.59, "highest_NQR_line_MHz": 0.769}, "Ti": {"Vzz_1e21_V_per_m2": 1.88, "asymmetry": 0.0, "isotope": "49Ti", "quadrupole_coupling_size_MHz": 11.2, "highest_NQR_line_MHz": 2.41}, "Pt": {"Vzz_1e21_V_per_m2": -13.7, "asymmetry": 0.0, "Vzz_axis": "along c (towards a neighbouring Pt)"}}}, "ground_state": {"method": "r²SCAN", "program": "dft", "energy_above_hull_meV_per_atom": 30, "magnetic_order": "none"}, "notes_on_the_results": {"notes": ["By Löwdin's projections in the DFT code, Pt's d orbitals hold 9.02 electrons, and dxy + dx²−y² − (dxz + dyz)/2 − dz² is −0.05, with z along the axis of Vzz. These counts move charge from anions to cations, so they compare only between sites with like neighbours, and to about 0.03 electron. A positive imbalance makes Vzz more positive, but uneven p orbitals, which aren't counted, often outweigh it.", "The gradient at Pt is what is left of large parts that cancel.", "At Ca and Ti, a coarser mesh of k-points may change the gradient by up to a quarter, or by 0.04 × 10²¹ V/m² where it is small."]}, "run_times": {"this_property": ["r²SCAN single point with electric field gradients (4 atoms, 13,520 k-points): 2.6 min on 4 vCPUs (Intel Xeon).", "r²SCAN single point with electric field gradients on a coarser k-mesh as a check (4 atoms, 5,184 k-points): 64 s on 4 vCPUs (Intel Xeon).", "r²SCAN single point (4 atoms, 2,890 k-points): 20 s on 4 vCPUs (AMD EPYC).", "Together these used 16 vCPU-minutes."]}}